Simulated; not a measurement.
{"series": "the W 4f line of W that is bonded to five W and three O at an interface, from that of the W electrode there, by the stack", "what_changes": "the stack, and the atom's own place and strain", "about": "These values are gathered from the members' own records, and the series may have further members that aren't given here. A pair of members is compared in the methods that have both. The methods disagree on it if two put it in opposite orders, each by more than any stated margin, and it's otherwise too close to tell if one is within that margin. Signs are counted likewise. A percentage is null where the mean size is within the margin. Agreement between methods doesn't show that they're right.", "quantities": [{"quantity": "its shift, in eV", "methods_and_checks": ["XPS binding energies by ΔSCF in VASP 6.6.1, with plane waves to 420 eV and PAW potentials, in the meta-GGA r²SCAN, the meta-GGA LAK and the GGA PBEsol, each self-consistent. A binding energy is the total energy with one core electron taken from one atom, less the ground state's, with the atoms held. The valence electrons relax about the hole. The hole is spherical and has no spin, and the other core electrons are frozen, so there are no multiplets, spin–orbit splittings, satellites or widths. The structures were relaxed beforehand in our DFT code's r²SCAN. The runs have the one k-point (¼, ¼, 0), 0.2 eV of Gaussian smearing and no spin. The electron goes to the Fermi level, so the cell stays neutral. The hole's periodic images are removed by this study's own model of a Gaussian charge between grounded plates, with the oxide's calculated optical permittivity. The metal's electrons screen the hole, partly on its own atom, whose gain is counted in the bands within about 1 eV of the Fermi level. Holes are made only in the metal and within about 5.5 Å of it, since in so small a cell a further one and its images can pull the oxide's conduction band down to the Fermi level. Each binding energy is calculated as a difference from the same line in a gas, and put on an absolute scale by the measured W 4f₇/₂ at 37.92 eV in W(CO)₆ (as given in Chen, Lawrence Berkeley Laboratory preprint LBL-11443, 1980). A shift uses no measured value. Against measurements, this study's HSE06 values (r²SCAN's at metals) were off on average by 0.32 eV (28.4%) in 55 shifts of atoms at interfaces or defects (with the right sign in 50 of the 51 of 0.3 eV or more), 0.33 eV (12.1%) in 16 shifts between layers (with the right sign in 16 of the 16 of 0.3 eV or more) and 0.42 eV (42% of a typical shift of 1 eV) in 38 lines counted from another element's or from a metal's Fermi level. Our marks are 25% with nine right signs in ten for each of the first two groups, and 0.5 eV for the third. By those, the first misses. Without GeO₂'s values, whose miss led us to change Ge's PAW file, the first group was 0.29 eV (26.6%) off, and the first misses. 49 more measured values have no calculated one. A measured peak's assignment to a bonding is itself often inferred, and some were measured on another shell, as Ga's and Ge's 3d. Of the shifts in the first two groups, W's 3 were 0.08 eV (22%) off, too small. As a test of the frozen core, HSE06's shifts between gas molecules were set against all-electron ΔSCF in PySCF: W 4f was, in one shift, 0.20 eV (5%) too large. Each value is one atom's, in one small model, and atoms of one bonding differ by a few tenths of an eV in a glass. The core is frozen but for the hole."], "members": [{"member": "W67 in a stack of amorphous Al₂O₃ between W(110) electrodes with 6.2 more O per nm², in the electrode's outer plane at interface 1", "r²SCAN": 0.58, "LAK": 0.58, "PBEsol": 0.54}, {"member": "W71 in a stack of amorphous HfO₂ between W(110) electrodes with 6.2 more O per nm², in the electrode's outer plane at interface 1", "r²SCAN": 0.52, "LAK": 0.51, "PBEsol": 0.48}], "agreement": {"margin": 0.1, "all methods": {"on_each_member's_sign": {"agree": 2, "disagree": 0}, "on_each_pair's_order": {"agree": 0, "disagree": 0, "too_close_to_tell": 1}}, "LAK against r²SCAN": {"on_each_member's_sign": {"agree": 2, "disagree": 0}, "on_each_pair's_order": {"agree": 0, "disagree": 0, "too_close_to_tell": 1}, "mean_difference": -0.005, "mean_absolute_difference_as_percent_of_the_mean_size": 0.9, "mean_absolute_difference_in_changes_between_members_as_percent_of_their_mean_size": null}, "PBEsol against r²SCAN": {"on_each_member's_sign": {"agree": 2, "disagree": 0}, "on_each_pair's_order": {"agree": 0, "disagree": 0, "too_close_to_tell": 1}, "mean_difference": -0.04, "mean_absolute_difference_as_percent_of_the_mean_size": 7.3, "mean_absolute_difference_in_changes_between_members_as_percent_of_their_mean_size": null}}}]}